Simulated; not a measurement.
{"formula": "PbO2", "space_group": "Pbcn", "property": "point defect", "of": {"defect": "O vacancy"}, "method": {"name": "r²SCAN supercell at one k-point, searched from several starting structures in PBEsol, corrected for its size, and set against HSE06's band edges", "program": "VASP 6.6.1, with our DFT code for the band edges and the permittivity, and pydefect 0.10.1 for the correction", "known_error": "Seven anion vacancies' levels were 0.6 eV from measured ones on average; formation energies were 0.5 eV off for Schottky and Frenkel pairs, nearly all in halides, and a like calculation of neutral oxygen vacancies was 0.8 eV off; those tests had no host whose gap r²SCAN closes."}, "notes": ["Charges from +2 to 0 were calculated, in a supercell of 48 atoms whose images lie 9.5 Å apart. There, at one mean-value k-point, away from Γ, VASP relaxed six defect structures with PBEsol, and then, with r²SCAN, the best at each charge that the defect held. A relaxation stops, often at its first step in the second functional, once it is predicted to gain under 4 meV more in the first or 8 meV in the second, and that gain is counted. One that runs out of steps may have up to 50 meV left. The size correction (after Kumagai and Oba) uses a static permittivity of 18 to 23 by axis, from our DFT code's perturbation theory with r²SCAN. That functional gives this crystal next to no gap, so the permittivity is a rough one, from a coarse k-mesh that avoids the points of high symmetry, and with the response to a field in HSE06.", "The values leave out spin–orbit coupling."], "caution": "Some of these results are doubtful; see the notes after them.", "values": {"host_band_gap_eV": 0.2, "stable_charges": null, "transition_levels": null, "formation_energy_with_fermi_level_at_valence_band_top_eV": {"+1": null}, "formation_energy_with_fermi_level_in_mid_gap_eV": null, "growth_for_these_energies": {"chemical_potentials_from_elements_at_0_K_eV": {"O": -0.25}, "in_equilibrium_with": ["solid Pb₃O₄ from the Materials Project"]}}, "structure": {"cell": {"a": 5.044, "b": 5.949, "c": 5.479}, "sites": [["Pb", "4c", 0, 0.179, 0.25], ["O", "8d", 0.2325, 0.0958, 0.5722]], "relaxed_in": "r²SCAN", "starting_structure": "a measured one from the Crystallography Open Database"}, "ground_state": {"method": "r²SCAN", "program": "our DFT code", "energy_above_hull_meV_per_atom": 0, "magnetic_order": "none"}, "notes_on_the_results": {"notes": ["Aligned by the mean electrostatic potential, HSE06's valence-band top lies 0.69 eV below r²SCAN's, and its conduction-band bottom 0.46 eV below r²SCAN's, whose bands overlap by 0.03 eV with the supercell's settings. Since its bands meet or nearly do, r²SCAN's edges needn't be the same states as HSE06's, so whatever rests on them is rough. Unless it is said below, a deep level stays put while those edges move, so its depth changes by that edge's shift.", "It isn't known whether the defect can turn negative.", "At a charge of +2, its 3 nearest Pb (at first 2.14 to 2.24 Å away) move about 0.25 Å outwards.", "By these energies the crystal can't form from O₂ at 1000 K and 1 bar (−1.10 eV for O), so the growth that needs the least of that gas is taken, whether or not it is the best.", "These further numbers aren't settled. With a calculated band mass of 3.9 free-electron masses, a hydrogen-like model would bind the electron at a charge of +1 by roughly 0.5 eV, though it doesn't hold for so tight an orbit.", "Whether a charge more negative than +1 is stable isn't known, since that turns on an energy that this method can't give.", "These numbers aren't settled, and are only for information. The charges that came out stable are +1 and 0. With the Fermi level at the valence-band top, the formation energy came out at −2.42 eV or less at a charge of +1 and −2.34 eV or less at 0. A bound isn't a run's energy, but that of the next charge with a weakly bound carrier added. In mid-gap the formation energy came out at −2.34 eV or less.", "With the Fermi level at the valence-band top, the formation energy is −2.39 eV at a charge of +2. By these runs that charge is never stable, and in a larger cell the defect may not keep it.", "With so narrow a gap in r²SCAN the bands are far from parabolic, so the band mass is rough, and so is a shallow level's depth.", "Another form of this crystal is 2 meV per atom lower, so this one may be unstable to a distortion that this supercell can't hold.", "The remaining notes are on the crystal's structure and ground state.", "The ground state's bands, in r²SCAN, touch or overlap only slightly, and that functional can close a real gap."]}, "run_times": {"this_property": ["Our DFT code, r²SCAN single point (12 atoms, 54 k-points): 4 s on 4 vCPUs (AMD EPYC 9R45).", "Our DFT code, HSE06 single point with band energies, 3 runs (12 atoms, 108 k-points, bands at 4 k-points): 75 to 94 s each on 16 vCPUs (AMD EPYC), summing to 4.3 min.", "Our DFT code, r²SCAN single point with band energies (12 atoms, 108 k-points, bands at 4 k-points): 5 s on 4 vCPUs (AMD EPYC 9R45).", "Our DFT code, r²SCAN DFPT permittivity and Born charges with their ground state, stopped by an error (12 atoms, 54 k-points): 2.1 min on 16 vCPUs (AMD EPYC).", "Our DFT code, HSE06 DFPT permittivity and Born charges with their ground state (12 atoms, 54 k-points): 6.7 min on 16 vCPUs (Intel Xeon 6975P-C).", "Our DFT code, r²SCAN DFPT Γ-point phonons with their ground state (12 atoms, 54 k-points): 12 min on 16 vCPUs (Intel Xeon).", "pydefect, finite-size charge corrections, 4 runs: 2 s each on 4 vCPUs (Intel Xeon), summing to 8 s.", "Its runs, timed or not, include those on the perfect crystal, and any on an element, but not those behind its hull of competing phases."]}}